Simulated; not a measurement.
{"formula": "AuSnPSe3", "space_group": "P-1", "property": "Mössbauer parameters", "of": {"nucleus": "119Sn"}, "method": {"name": "r²SCAN+rVV10", "program": "dft", "known_error": "In our tests its isomer shifts missed 27 measured ones by 0.12 mm/s on average, and its splittings were typically a quarter off, and too large for tin(II)."}, "notes": ["The parameters are for atoms at rest. Velocities are for the γ ray of 23.87 keV. The splitting has the sign of eQVzz, for the excited level's tabulated quadrupole moment Q of −132 mb (Stone, IAEA, INDC(NDS)-0833, 2021).", "The isomer shift is against CaSnO₃ or SnO₂, from the density at the nucleus by a straight line that is fitted to the measured shifts of 27 sites. How well it ranks similar crystals hasn't been tested.", "Spin–orbit coupling is left out, which can move the gradients at and beside Au and Sn. In our tests it moved some heavy elements' by next to nothing, and Bi's in Bi₂Se₃ by over half."], "caution": "The crystal's structure or ground state is in some doubt; see the notes after the results.", "structure": {"cell": {"a": 6.771, "b": 6.832, "c": 8.437, "alpha": 69.28, "beta": 89.81, "gamma": 63.37}, "sites": [["Au", "2i", 0.1391, 0.313, 0.4333], ["Sn", "2i", 0.3002, 0.5968, 0.6903], ["P", "2i", 0.1244, 0.8976, 0.1644], ["Se", "2i", 0.2019, 0.0369, 0.7357], ["Se", "2i", 0.2524, 0.5195, 0.1696], ["Se", "2i", 0.3754, 0.8347, 0.3809]], "relaxed_in": "r²SCAN+rVV10", "starting_structure": "a calculated one from the Alexandria database"}, "values": {"sites": {"Sn": {"isomer_shift_mm_per_s": 3.23, "quadrupole_splitting_mm_per_s": 0.96, "Vzz_1e21_V_per_m2": -11.3, "asymmetry": 0.36, "Vzz_axis": "at 33° to its shortest bond (to Se)"}}}, "ground_state": {"method": "r²SCAN+rVV10", "program": "dft", "energy_above_hull_meV_per_atom": 133, "magnetic_order": "none"}, "notes_on_the_results": {"notes": ["By Löwdin's projections, Sn's valence shell holds 1.84 s and 1.89 p electrons, of which the p orbital along the axis of Vzz holds 0.72 electrons, and the two across it 0.58 each on average. These counts move charge from anions to cations, so they compare only between sites with like neighbours, and to about 0.03 electron. In our tests an imbalance of under 0.2 electron followed the gradient poorly. In a few test crystals an s electron was worth about +3.6 mm/s of shift, and a p electron −0.4.", "The remaining notes are on the crystal's structure and ground state.", "At its size, the gap in r²SCAN+rVV10 is typically 20 to 40% too narrow, by our tests, and can be under half the real one."]}, "run_times": {"this_property": ["r²SCAN+rVV10 single point with electric field gradients (12 atoms, 140 k-points): 15 s on 16 vCPUs (AMD EPYC).", "r²SCAN+rVV10 single point (12 atoms, 140 k-points): 22 s on 16 vCPUs (AMD EPYC).", "Together these used 9.9 vCPU-minutes."]}}